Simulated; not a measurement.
{"formula": "CuInSe2", "space_group": "I-42d", "property": "an insulator's quasiparticle gap, as photoemission measures it", "method": {"name": "G₀W₀, starting from the crystal as relaxed in HSE06", "program": "dft", "settings": {"start": "HSE06"}, "as_run": ["G₀W₀ from HSE06, by the DFT code, on the structure that HSE06 relaxed in the DFT code, with the screening's full dependence on frequency and without spin–orbit coupling or phonons."], "by_quantity": ["band gap, least direct gap: G₀W₀ from HSE06"], "in_general": "One step of many-body perturbation theory corrects a starting functional's band edges for screened exchange and correlation. Excitons, phonons and spin–orbit coupling, which usually lower absorption edges, are left out. Started from r²SCAN it averaged 0.1 eV above 24 simple solids' measured gaps, and started from HSE06 0.3, scattering by 0.2. Those tests extrapolated the basis, where this calculation takes the DFT code's correction for it, and their errors needn't hold where compact d or f levels form a band edge. The DFT code calculates the quasiparticle levels. Our own scripts extrapolate them in k-points, apply the DFT code's correction for the incomplete basis, interpolate the corrections onto the crystal's denser bands, and for heavy atoms may estimate spin–orbit coupling from its effect in r²SCAN."}, "notes": ["G₀W₀ from HSE06, by the DFT code, on the structure that HSE06 relaxed in the DFT code, with the screening's full dependence on frequency and without spin–orbit coupling or phonons."], "caution": "Some of these results are doubtful; see the notes after them.", "values": {"band_gap_by_G₀W₀_from_HSE06_in_eV": 1.1, "least_direct_gap_by_G₀W₀_from_HSE06_in_eV": 1.1, "excess_of_the_least_direct_gap_over_the_band_gap_by_G₀W₀_from_HSE06_in_eV": 0}, "structure": {"cell": {"a": 5.827, "c": 11.725}, "sites": [["Cu", "4a", 0, 0, 0], ["In", "4b", 0, 0, 0.5], ["Se", "8d", 0.227, 0.25, 0.125]], "relaxed_in": "HSE06", "starting_structure": "a measured one from the Crystallography Open Database"}, "notes_on_the_results": {"notes": ["Band gap by G₀W₀: 1.10 eV, direct, at Γ.", "In HSE06, G₀W₀'s two edge states lie 0.83 eV apart. With bare exact exchange in place of HSE06's exchange and correlation they would lie 7.5 eV apart, so screening takes back 6.4 eV. The quasiparticles' weights Z are 0.73 at the top and 0.78 at the bottom.", "Convergence: 64 k-points, with the screening and the empty bands cut off at 100 eV, give an unconverged 0.69 eV between the final edge states. Extrapolating the mesh, from 32 and 64 points, changes that by +0.06 eV. The DFT code's own correction for the incomplete basis, taken from two further runs on that finer mesh, one without it and one with it and with the program's own choice of bands and screening cutoff, changes those states' separation by +0.35 eV. The numerical error is about ±0.25 eV, mostly from the basis. That error's share from the basis isn't measured for this crystal, but is taken as 40% of the correction, and at least 0.25 eV.", "The compact d levels of Cu converge very slowly with the basis in GW, so where they form a band edge, the gap rests on the DFT code's correction for that basis, and may be off by a few tenths of an eV. Spin–orbit coupling on In can narrow the gap by tenths of an eV or more where its p or d states form a band edge, above all a degenerate one. It leaves r²SCAN with little or no gap, so its effect isn't estimated."], "on_the_method": {"caveats": ["The compact d levels of Cu converge very slowly with the basis in GW, so where they form a band edge, the gap rests on the DFT code's correction for that basis, and may be off by a few tenths of an eV.", "The numerical error is about ±0.25 eV, mostly from the basis. That error's share from the basis isn't measured for this crystal, but is taken as 40% of the correction, and at least 0.25 eV."], "uncertainty_of_the_calculation": {"band gap": "0.25 eV"}}}, "run_times": {"this_calculation": ["G₀W₀@HSE06 quasiparticle energies with their ground state, 2 runs (8 atoms, 516 bands, 100 eV screening cutoff): 6.3 min (4×4×4 k-mesh) and 8.6 min (32 k-points) on 16 vCPUs.", "G₀W₀@HSE06 quasiparticle energies without the basis correction, with their ground state (8 atoms, 4×4×4 k-mesh, 516 bands, 100 eV screening cutoff): 2.4 min on 16 vCPUs (Intel Xeon).", "G₀W₀@HSE06 quasiparticle energies with the basis correction, with their ground state (8 atoms, 4×4×4 k-mesh, 334 bands, 100 eV screening cutoff): 60 s on 16 vCPUs (Intel Xeon).", "r²SCAN+SOC single point with band energies (8 atoms, 147 k-points, with a search for the band edges over many further k-points): 73 s on 16 vCPUs (Intel Xeon).", "r²SCAN single point with band energies (8 atoms, 245 k-points, bands at 1 k-point): 15 s on 4 vCPUs (Intel Xeon).", "Together these used 5.2 vCPU-hours."]}}